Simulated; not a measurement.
{"formula": "Ti4N", "space_group": "Pm-3m", "property": "optical response and colour of a metal", "method": {"name": "r²SCAN", "program": "dft", "known_error": "In our tests on 21 metals, its reflectance near 633 nm missed the measured one by 4 percentage points in the median, but by 19 to 28 in copper, TiN and AuAl₂, and in an earlier test by 38 in VN."}, "notes": ["The spectrum is that of independent particles, without local fields or spin–orbit coupling. The free electrons' damping isn't calculated, but taken as 0.1 eV. The transitions between bands are smeared by 0.1 eV, and their lifetimes, which would smooth peaks and dips, are left out.", "A reflectance is a flat surface's at normal incidence, and the colour is that of its mirror reflection in daylight. They and ε are means over polarisations. The film is free-standing and has that mean ε, and the sunlight is AM1.5G. The sphere is far smaller than the wavelength, and a value for a range is a mean over photon energy. The dip is the lowest clear local minimum from 390 to 750 nm, and its place is only rough.", "These are the figures of the magnetic order that is given, and can change much with that order. The plasma energy and colour can be far off if the moments are false.", "The lowest plasmon is taken as the first energy at which ε₁ rises through zero with an ε₂ under 2, or under 5 if that zero is sharp. The strongest peak of energy loss can lie far higher. Over 8 eV ε₁ often grazes zero, so the plasmon can be many eV wide, and another zero could have counted. Its energy hasn't been tested against measurement."], "caution": "The crystal's structure or ground state is in some doubt; see the notes after the results.", "structure": {"cell": {"a": 4.156}, "sites": [["Ti", "1a", 0, 0, 0], ["Ti", "3c", 0, 0.5, 0.5], ["N", "1b", 0.5, 0.5, 0.5]], "relaxed_in": "r²SCAN", "starting_structure": "a calculated one from the Alexandria database"}, "values": {"unscreened_plasma_energy_of_free_electrons_eV": 2.81, "lowest_plasmon_eV": 13.56, "interband_onset_eV": null, "reflectance_percent": {"450 nm": 52, "550 nm": 46, "633 nm": 52, "650 nm": 52}, "permittivity_at_633_nm": {"ε1": 1.6, "ε2": 19}, "dip_in_reflectance": {"wavelength_nm": 520, "reflectance_percent": 45}, "interband_ε2": {"0.5 eV": 80, "0.75 eV": 41, "1 eV": 32, "1.25 eV": 29, "1.5 eV": 21, "2 eV": 19, "3 eV": 17, "5 eV": 5.8}, "colour_CIELAB": {"L*": 75, "a*": 6, "b*": -4, "C*": 7}, "sunlight_absorbed_by_an_opaque_piece_percent": 45, "daylight_through_a_10_nm_film_percent": 27, "absorption_of_a_small_sphere_in_water_um2_per_um3": {"400 to 700 nm": 13, "700 to 1350 nm": 5.5}, "mean_interband_ε2_from_800_to_2500_nm": 37}, "ground_state": {"method": "r²SCAN", "program": "dft", "energy_above_hull_meV_per_atom": 58, "magnetic_order": "antiferromagnetic"}, "notes_on_the_results": {"notes": ["The mean ε₁ first rises through zero at 0.96 eV, but with an ε₂ of 33 that is too damped to count as a plasmon. The lowest zero that is sharp, or has little loss, is the plasmon at 13.56 eV.", "Up to 8 eV, the mean ε₂ of the transitions between bands has local peaks of 20 at 2.7 eV and 7.4 at 6.5 eV. It is already over 1 at 0.3 eV, the lowest energy that is looked at, so no onset is given. A clear window, in which it stays under 1 just above the plasmon, is looked for only where the plasmon lies under 5 eV.", "The absorption of a small sphere of it in water has no strong, clear peak between 0.5 and 5 eV, but rises to 93 μm² per μm³ by 5 eV. The sphere's plasmon needs ε₁ near −3.5 and a small ε₂.", "The remaining notes are on the crystal's structure and ground state.", "Another structure of this formula, one from Alexandria in space group P2/m, lies 30 meV per atom below the crystal.", "DFT often gives a metal weak moments that the real one lacks, so this one's may not be real."]}, "run_times": {"this_property": ["r²SCAN single point with independent-particle optics (10 atoms, 9×9×9 k-mesh, 85 empty bands, spin-polarised): 13 min on 4 vCPUs (AMD EPYC)."]}}